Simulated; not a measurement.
{"formula": "Sb3O2S2", "space_group": "C2/m", "property": "plasma frequency and Fermi velocity", "method": {"name": "r²SCAN+rVV10", "program": "The DFT code and BoltzTraP2 26.3.1", "known_error": "In our tests on 28 metals, its plasma frequencies missed the measured ones by 13% in the median and were mostly too high, most of all in the magnets Fe and FeSn, at 1.7 and 2.6 times the measured."}, "notes": ["BoltzTraP2 interpolated the bands from 429 irreducible k-points. The sums over the Fermi surface are at 300 K, without spin–orbit coupling. The plasma frequency is Drude's, unscreened. All electrons are taken to have one mean free path λ, which isn't calculated. Correlations that make electrons heavier are left out."], "values": {"plasma_frequency_eV": 2.84, "rms_fermi_velocity_1e5_m_per_s": 4.93, "resistivity_times_mean_free_path_1e-16_ohm_m2": 32.7, "lowest_plasma_frequency_eV": 1.76, "highest_plasma_frequency_eV": 4.08, "resistivity_times_mean_free_path_along_best_axis_1e-16_ohm_m2": 18.4, "resistivity_times_mean_free_path_along_worst_axis_1e-16_ohm_m2": 64.0}, "structure": {"cell": {"a": 12.304, "b": 4.063, "c": 6.143, "beta": 111.66}, "sites": [["Sb", "2a", 0, 0, 0], ["Sb", "4i", 0.1907, 0, 0.7648], ["O", "4i", 0.2802, 0, 0.1192], ["S", "4i", 0.386, 0, 0.7031]], "relaxed_in": "r²SCAN+rVV10", "starting_structure": "a calculated one from the Alexandria database"}, "ground_state": {"method": "r²SCAN+rVV10", "program": "dft", "energy_above_hull_meV_per_atom": 83, "magnetic_order": "none"}, "notes_on_the_results": {"notes": ["The plasma frequency is 4.08 eV at 7° from a, 2.10 at 7° from the normal to the ab plane and 1.76 along b, with a root mean square of 2.84. On their own k-mesh, these sums have 0.26 states per eV and atom at the Fermi level.", "The resistivity times λ is 18.4 × 10⁻¹⁶ Ω m² at 11° from a, 45.6 at 11° from the normal to the ab plane and 64.0 along b, with a harmonic mean of 32.7."]}, "run_times": {"this_property": ["r²SCAN+rVV10 single point with band energies, 3 runs (7 atoms, 360 k-points): from 15 s (bands at 146 k-points) to 19 s (bands at 429 k-points) on 16 vCPUs (Intel Xeon), summing to 51 s.", "BoltzTraP2, band interpolation and Boltzmann transport, 2 runs (7 atoms, 2 bands): 2 s (146 irreducible k-points) and 3 s (429 irreducible k-points) on 4 vCPUs (AMD EPYC).", "Together these used 14 vCPU-minutes."]}}